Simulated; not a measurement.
{"formula": "Tl2MgTe2", "space_group": "Ibam", "property": "relaxed structure and formation energy", "method": {"name": "r²SCAN+rVV10", "program": "our DFT code"}, "notes": ["A learned potential took the relaxation's first steps, and DFT finished it. No distortion of lower symmetry was looked for, except any that an order of spins or orbitals brings, so the crystal may be unstable against one.", "The values with spin–orbit coupling rest on a further run, with no atom moved. All the others leave it out. In our tests on six compounds, our DFT code and VASP differed by 0.01 eV per atom on average in the coupling's effect on the formation energy.", "The hull is built from a list of measured and predicted phases of these elements, in the same method. Most of those were relaxed by a learned potential and then loosely by DFT, which in a few left the potential's cell as it was.", "Without spin–orbit coupling, which lowers free atoms of Tl, Pb, Bi and Po, the cohesive energy is too high.", "The formation energy is relative to hcp Tl, hcp Mg and trigonal Te.", "Our list of phases has no other structure of this formula, so none was compared.", "The gap in r²SCAN+rVV10 is typically 20 to 30% too narrow, by our tests.", "With spin–orbit coupling a gap in r²SCAN+rVV10 is usually too narrow, so it needn't be nearer the real one than the gap without."], "values": {"formation_energy_eV_per_atom": -0.568, "energy_above_hull_meV_per_atom": 49, "cohesive_energy_eV_per_atom": 2.87, "band_gap_eV": 1.54, "gap_is_direct": false, "least_direct_gap_eV": 1.61, "density_g_per_cm3": 6.65, "volume_Å3_per_atom": 34.39, "magnetic_order": "none", "formation_energy_with_spin_orbit_eV_per_atom": -0.515, "band_gap_with_spin_orbit_eV": 1.26, "least_direct_gap_with_spin_orbit_eV": 1.31, "dimensions_of_bonding": 3, "is_polar": false, "nearest_neighbours_Å": {"Mg–Te": 2.8, "Tl–Te": 3.33}, "neighbours": {"Tl": "6 Te at 3.33 to 3.90 Å and 2 Mg at 3.53 Å [TlTe₆ octahedron, uneven bonds, angles 71 to 103°]", "Mg": "4 Te at 2.80 Å, 2 Mg at 3.45 Å and 4 Tl at 3.53 Å [MgTe₄ tetrahedron, angles 104 to 114°]", "Te": "2 Mg at 2.80 Å (76° apart) and 6 Tl at 3.33 to 3.90 Å"}, "lowest_mixture_of_other_formulas": [{"formula": "Tl2Te", "space_group": "C2/c", "share_of_atoms": 0.6, "formation_energy_eV_per_atom": -0.342, "structure_is_from": "the Materials Project"}, {"formula": "MgTe", "space_group": "P6_3mc", "share_of_atoms": 0.4, "formation_energy_eV_per_atom": -1.029, "structure_is_from": "the Materials Project"}], "energy_above_that_mixture_meV_per_atom": 49}, "structure": {"cell": {"a": 7.181, "b": 13.88, "c": 6.901}, "sites": [["Tl", "8j", 0.1719, 0.3565, 0], ["Mg", "4a", 0, 0, 0.25], ["Te", "8j", 0.2117, 0.1156, 0]], "relaxed_in": "r²SCAN+rVV10", "before_relaxation": {"source": "a calculated one from the Alexandria database", "space_group": "Ibam", "cell": {"a": 7.262, "b": 14.071, "c": 6.998}, "sites": [["Tl", "8j", 0.1741, 0.3581, 0], ["Mg", "4a", 0, 0, 0.25], ["Te", "8j", 0.2108, 0.1149, 0]]}}, "notes_on_the_results": {"notes": ["Through its 6 Te, Tl shares faces with 2 Mg, edges with 12 Tl, and corners with 6 Tl (Tl–Te–Tl 150 to 172°) and 6 Mg. Through its 4 Te, Mg shares faces with 4 Tl, edges with 2 Mg, and corners with 12 Tl.", "The relaxed crystal is itself among the listed phases, one from Alexandria.", "No moments survive from a start with parallel spins.", "The band gap is indirect, from a point near k = (0.46, 0.16, 0) to a point near k = (0.55, 0, 0.34). The least direct gap lies at a point near k = (0.49, 0.06, 0). Here k is in the reciprocal axes of the conventional cell."], "on_the_method": {"known_error": "On compounds with a large volume per atom in our tests, it missed measured formation enthalpies by 0.06 eV per atom and volumes by 1.7% on average. Its competing phases and elements may have used any of our builds. Put on one zero, their energies agreed within 0.13 meV per atom in nine of ten, but about one magnetic run in fifty ended in another state."}}, "run_times": {"relaxation_and_ground_state": ["The learned potential PET-MAD, first guess at the structure, which DFT may not use (10 atoms): 12 s on 4 vCPUs (AMD EPYC).", "Our DFT code, r²SCAN+rVV10 single point, 2 runs (10 atoms): 6 s (16 k-points) and 24 s (32 k-points, spin-polarised) on 4 vCPUs (Intel Xeon).", "Our DFT code, r²SCAN+rVV10 relaxation, 2 runs (10 atoms): 16 s (32 k-points, 7 steps) and 28 s (128 k-points, 3 steps) on 4 vCPUs (Intel Xeon 6975P-C).", "Our DFT code, r²SCAN+rVV10 single point with band energies, 4 runs (10 atoms, 32 k-points): from 18 s (bands at 26 k-points) to 30 s (bands at 75 k-points) on 4 vCPUs (Intel Xeon 6975P-C), summing to 97 s.", "Our DFT code, r²SCAN+rVV10+SOC single point with band energies, 2 runs (10 atoms, 16 k-points): 8 s (with a search for the band edges over many further k-points) and 9 s (bands at 14 k-points) on 16 vCPUs.", "Together these used 17 vCPU-minutes."]}}